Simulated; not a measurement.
{"formula": "Fe2AlSi", "space_group": "P4/mmm", "property": "electron–phonon coupling and superconductivity", "method": {"name": "An attempt at harmonic phonons and their coupling to the electrons by linear response in r²SCAN, without spin–orbit coupling, and then at the isotropic Eliashberg equations, with an assumed μ* of 0.13, the conventional value (arXiv:cond-mat/9604124), which we take at the phonons' root mean square energy", "program": "dft", "known_error": "In our tests on 39 superconductors it gave 0.3 to 5.5 times the measured transition temperature, and typically 1.3 times, on 20 its λ was typically 1.5 times the value inferred from experiment, and a few metals that hardly superconduct, or don't, got transitions of up to 12 K."}, "notes": ["The DFT code relaxed the crystal again in r²SCAN, where its volume is the same. Linear response gave its harmonic phonons and their coupling to the electrons, on a mesh that stands for a supercell 11 Å wide. The electrons' smearing of 0.4 eV, with which the phonons were calculated, can hide a weak charge-density wave. For the sums over the Fermi surface, the phonons and their coupling were interpolated onto a much denser mesh.", "The remaining notes are on the crystal's structure and ground state.", "r²SCAN puts the magnetic metals Cr, Fe and Co too low in energy beside many of their compounds, so one that has been made can seem unstable, most of all where that element is among its competing phases."], "caution": "Some of these results are doubtful; see the notes after them.", "values": {"electron_phonon_coupling_lambda": null, "superconducting_temperature_K": null}, "structure": {"cell": {"a": 3.92, "c": 2.787}, "sites": [["Fe", "2e", 0, 0.5, 0.5], ["Al", "1a", 0, 0, 0], ["Si", "1c", 0.5, 0.5, 0]], "relaxed_in": "r²SCAN", "starting_structure": "a calculated one from the Alexandria database"}, "ground_state": {"method": "r²SCAN", "program": "dft", "energy_above_hull_meV_per_atom": 44, "magnetic_order": "ferromagnetic", "kind_of_order_is_decided_in_this_method": false}, "notes_on_the_results": {"notes": ["No value is given. The ground state has moments, which a run in PBEsol didn't keep, and this calculation is of the crystal without them.", "The run's numbers follow all the same. They may be far off.", "Coupling: λ = 0.25, with 0.90 states per eV per atom at r²SCAN's Fermi level. The density of states is averaged over much less than 0.1 eV, and a mean over that range differs from it. The phonons that couple have a logarithmic mean of 29.2 meV and a root mean square of 32.4 meV, so λ⟨ω²⟩ = 266 meV². That product goes inversely as the mass of the atoms that move, so it weighs light atoms most, and compares the strength of scattering only between crystals of like masses. The highest phonon is 57.4 meV.", "Phonons under 28.8 meV give half of λ. By wavevector, the 32% of the zone that couples most strongly gives half. The three lowest of the 12 branches give 42%. By the atoms that move, Fe gives 0.15, Al gives 0.05 and Si gives 0.05.", "Transition: the isotropic Eliashberg equations give none down to 0.1 K with an assumed repulsion of μ* = 0.13, or even 0.10.", "The coupling makes the electrons 1 + λ = 1.25 times as heavy, and with that their heat capacity over the temperature is γ = 10.67 mJ/(mol K²) per formula unit. The bands alone give a plasma energy of E = 5.2 eV and a Fermi speed of v = 0.35 × 10⁶ m/s, in the mean over directions. With no isotropic transition, no gap, penetration depth or coherence length is given.", "With an eighth of the points on the mesh for the Fermi surface, λ comes out within 1%. The full mesh's density of states is within 3% of the converged one. The phonons' own mesh wasn't refined. At q = (0.5, 0, 0), q = (0.5, 0, 0.5), q = (0.5, 0.5, 0) and q = (0.5, 0.5, 0.5) in the reciprocal axes of the cell that is given, where a distortion would double the primitive cell, the phonons are merely interpolated, so an instability there could be missed.", "The remaining notes are on the crystal's structure and ground state.", "Another structure of this formula, one from OQMD in space group Pm-3m, lies 16 meV per atom below the crystal.", "The magnetic order is undecided, since the lowest states are too close to rank with confidence. DFT often gives a metal weak moments that the real one lacks, so this one's may not be real."]}, "run_times": {"this_property": ["r²SCAN single point (4 atoms, 200 k-points): 4 s on 4 vCPUs (Intel Xeon).", "r²SCAN relaxation (4 atoms, 882 k-points, 4 steps): 8 s on 4 vCPUs (Intel Xeon).", "r²SCAN relaxation (4 atoms, 4,860 k-points, 4 steps): 14 s on 16 vCPUs (Intel Xeon).", "r²SCAN DFPT electron–phonon coupling with its ground state, Boltzmann resistivity and Eliashberg equations (4 atoms, 972 k-points, 36-point q-mesh, 18,432-point fine k- and q-mesh): 6.1 min on 16 vCPUs (Intel Xeon).", "Together these used 1.7 vCPU-hours."]}}